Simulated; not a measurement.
{"formula": "Ca2HfVO6", "space_group": "C2/m", "property": "orbital make-up of the electronic states", "method": {"name": "r²SCAN+U (U = 1 eV on V), with Löwdin's projections of the states", "program": "our DFT code", "known_error": "In our tests on eleven compounds of Cr to Ni, VASP's U, which acts on other orbitals than our DFT code's, gave the d states 1 to 9 points more of the valence edge, in one made the lowest empty state another band's, and moved the d states' centre up by up to 0.4 eV and the anion's p down by up to 0.6 in the five where those were compared, while another choice of orbitals often changes a share by 10 to 60% of itself."}, "notes": ["Our DFT code projects the states on free atoms' orbitals, made orthogonal by Löwdin's method, and our own script averages over energy, so counts and shares are approximate.", "A shell's centre is the mean energy of the middle 80% of its filled states, over all its element's atoms, and its marks are the means around their 10% and 90% points. Its count includes its share of the bonds, so a formally empty shell has one too.", "What a shell has below the lowest energy that is counted, as in the 2s bands of N, O and F, is left out, so its count can be short.", "Energies are from the valence-band top, and states are counted down to −12 eV. A shell may have gaps between its marks, so its centre is a mean and needn't be a level. Weight in a distant band can pull a mark far out, and the centre too.", "The U lowers the filled states of the shell that it acts on and raises the empty ones, so these figures depend on its size.", "The shares of the highest filled and the lowest empty state are means over any states that are degenerate with them. Those within 0.3 eV can differ, since a flatter band nearby can outweigh that state.", "The rest of the states lies in shells that aren't named, such as most elements' outer s, or in no orbital, as between the atoms. Most metals' empty p shells aren't projected on, so their neighbours' counts and shares take in part of that weight.", "The empty d shell of Ca is projected on for the shares, and not for the counts.", "The d shell of Ca is wide enough to take in part of the neighbours' states, so its weight in the filled states can be too high.", "These states are calculated without spin–orbit coupling, which would split Hf 5d.", "The remaining notes are on the crystal's structure and ground state.", "r²SCAN+U can choose the wrong magnetic order, or give one to a crystal that really has none.", "A U can give moments to a compound with one d electron that really has none, as it does the metal SrVO₃, and VO₂, whose ions really pair."], "caution": "The crystal's structure or ground state is in some doubt; see the notes after the results.", "values": {"filled_shells": {"Hf 5d": {"electrons_per_atom": 1.8, "centre_eV": -4.39, "lower_mark_eV": -5.5, "upper_mark_eV": -2.6}, "V 3d": {"electrons_per_atom": 2.9, "centre_eV": -3.61, "lower_mark_eV": -5.5, "upper_mark_eV": 0.0}, "O 2p": {"electrons_per_atom": 5.1, "centre_eV": -3.38, "lower_mark_eV": -5.3, "upper_mark_eV": -1.8}}, "shares_within_0.3_eV_of_the_valence_band_top_percent": {"V 3d": 66, "O 2p": 27, "Hf 5d": 2, "Ca 3d": 2, "the rest": 2}, "shares_within_0.3_eV_of_the_conduction_band_bottom_percent": {"V 3d": 79, "O 2p": 11, "Hf 5d": 8, "Ca 3d": 2, "the rest": 1}, "shares_of_the_highest_filled_state_percent": {"V 3d": 64, "O 2p": 31, "Ca 3d": 2, "Hf 5d": 2, "the rest": 2}, "shares_of_the_lowest_empty_state_percent": {"V 3d": 81, "Hf 5d": 11, "O 2p": 7, "Ca 3d": 2, "the rest": 1}}, "structure": {"cell": {"a": 9.426, "b": 5.572, "c": 5.546, "beta": 125.71}, "sites": [["Ca", "4i", 0.2487, 0, 0.7293], ["Hf", "2a", 0, 0, 0], ["V", "2d", 0, 0.5, 0.5], ["O", "4i", 0.2641, 0, 0.1687], ["O", "8j", 0.0533, 0.255, 0.3095]], "relaxed_in": "r²SCAN+U (U = 1 eV on V)", "starting_structure": "a calculated one from the Alexandria database"}, "ground_state": {"method": "r²SCAN+U", "program": "our DFT code", "energy_above_hull_meV_per_atom": 40, "magnetic_order": "antiferromagnetic"}, "notes_on_the_results": {"notes": ["The remaining notes are on the crystal's structure and ground state.", "The electrons with a U may settle in several states, and this is the lowest that a search found in this cell."]}, "run_times": {"this_property": ["Our DFT code, r²SCAN+U single point with density of states, 2 runs (20 atoms, 100 k-points, 700-point k-mesh for the density of states, spin-polarised): 2.2 to 2.3 min each on 16 vCPUs (AMD EPYC).", "Of these, the runs added for the analysis of the shells (methods run: r²SCAN+U) used 37 vCPU-minutes.", "Of these, the runs added for the analysis of the band edges (methods run: r²SCAN+U) used 36 vCPU-minutes.", "A calculation may also rest on runs that weren't added for it."]}}